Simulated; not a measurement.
{"formula": "Ac5U2S12", "space_group": "C2/m", "property": "Bader charges", "method": {"name": "r²SCAN+rVV10, with Bader's analysis of the density", "program": "our DFT code", "known_error": "In our tests on over 100 crystals, our DFT code's and VASP's mean charges of an element differed by 0.01 e in the median, and by about 0.3 e at most, in perchlorates, where our DFT code's match a calculation with all the electrons."}, "notes": ["Sites are numbered by element in the order of the structure's list, and are given only where an element's atoms differ by 0.05 e or more.", "A Bader charge is not an oxidation state: in a salt it's usually smaller, and in an alloy it also counts how the atoms share the space.", "Our own script averages the atoms' charges, and gives any maximum of the density on a bond between two like atoms of a non-metal or metalloid to those atoms.", "Electrons between the atoms, as in an electride, count as an atom's unless the density has a maximum there.", "The values leave out spin–orbit coupling.", "The remaining notes are on the crystal's structure and ground state.", "A partly filled 5f shell has several states in r²SCAN, and a calculation can end in one that is up to 0.1 eV per atom above the lowest, with another gap and another ranking of the magnetic orders.", "The ground state's moments on uranium are the spins alone, without the orbital moments that spin–orbit coupling brings. The real moments on uranium, and their order, may be quite different, or they may vanish.", "r²SCAN puts the filled 5f levels of uranium too high and the empty ones too low, which can close a gap.", "r²SCAN+rVV10 can give a metal moments that are too large, or that the real one lacks, and can choose the wrong order."], "caution": "The crystal's structure or ground state is in some doubt; see the notes after the results.", "structure": {"cell": {"a": 16.184, "b": 7.759, "c": 9.393, "beta": 107.42}, "sites": [["Ac", "2a", 0, 0, 0], ["Ac", "4i", 0.2979, 0, 0.1384], ["Ac", "4i", 0.3092, 0, 0.6714], ["U", "4h", 0, 0.2493, 0.5], ["S", "4i", 0.0001, 0, 0.3125], ["S", "4i", 0.498, 0, 0.3007], ["S", "8j", 0.15, 0.2512, 0.07], ["S", "8j", 0.1683, 0.2665, 0.5843]], "relaxed_in": "r²SCAN+rVV10", "starting_structure": "a calculated one from the Alexandria database"}, "values": {"mean_charges_e": {"Ac": 2.12, "U": 2.15, "S": -1.24}, "charges_of_unlike_sites_e": {"Ac1": 2.15, "Ac2": 2.1, "Ac3": 2.12, "S1": -1.11, "S2": -1.16, "S3": -1.38, "S4": -1.21}, "mean_basin_volumes_Å3": {"Ac": 25.4, "U": 18.5, "S": 33.1}}, "ground_state": {"method": "r²SCAN+rVV10", "program": "our DFT code", "energy_above_hull_meV_per_atom": 80, "magnetic_order": "antiferromagnetic", "kind_of_order_is_decided_in_this_method": false}, "notes_on_the_results": {"notes": ["The remaining notes are on the crystal's structure and ground state.", "The magnetic order is undecided, since the lowest states are too close to rank with confidence.", "The ground state's bands, in r²SCAN+rVV10, touch or overlap only slightly, and that functional can close a real gap.", "Spin–orbit coupling takes the ground state's density of states at the Fermi level from 0.08 to 0.10 per eV per atom."]}, "run_times": {"this_property": ["Our DFT code, r²SCAN+rVV10 single point with Bader charges (38 atoms, 96 k-points, spin-polarised): 5.8 min on 16 vCPUs (Intel Xeon)."]}}